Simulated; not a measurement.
{"material": "amorphous SiO₂/largely crystalline HfO₂ with an oxide layer of 75% Ac and 25% Lu", "family": "dipole layers between amorphous silica and largely crystalline hafnia", "design": {"dopant": "Ac", "codopant": "Lu", "share": 25}, "added_cations_1e14_per_cm2": {"Ac": 5.44, "Lu": 1.81}, "method": "Learned potentials made this structure. NEP89 quenched the two films, and PET-MAD relaxed them, and then, with every mass set to 25 u, melted the middle of the stack at 5000 K, held it at 3200 K for 4.5 ps, cooled it to 1400 K in 9 ps and then to 100 K, and relaxed it. r²SCAN at 500 eV (PAW, Γ point, dipole correction) then relaxed it for up to 12 steps, towards 0.12 eV/Å. Atoms tagged 0 stayed where the potentials put them, and those tagged 2 moved as one body. The undoped stacks' and crystalline oxides' values were calculated beforehand in the DFT code, with the same PAW files. A threshold shift is the vacuum step of a blank, which is the same stack with a layer of HfO₂, less this stack's.", "check_against_measurements": "This method missed its check: for six elements, differences between mean shifts were 0.32 V off, where 0.25 was allowed and predicting no change gives 0.44. That supports a large change's direction, and not its size. The other quantities are unchecked. No measured shift was compared for Ac. No measured shift was compared for Lu.", "limits": "There is no silicon channel, gate metal or fixed charge, and the layer was put at the interface by hand. The potentials have no explicit long-range electrostatics. PET-MAD's energies favour large dipoles more than r²SCAN's do, so it probably exaggerates differences between layers. The slab's free faces can set its gap. The melt's height is fixed by an assumed volume for each oxide, which the added thickness mostly repeats.", "note": "This is one small glass. Its step scatters from glass to glass by 0.6 to 1.2 V, depending on the layer, so only the mean of many is a prediction. A state's shares are as the DFT code divides it among the atoms, and another division would give other shares.", "zero_of_the_shifts": "The blank only adds HfO₂ to HfO₂, which should shift nothing, yet its vacuum step lies 0.26 ± 0.05 V from that of the stack with no layer, for an unknown cause. So the zero of these shifts is unsure by about that much, and those from the blank were mostly more negative than the measured ones.", "threshold_shift_of_all_cells_V": {"mean": -0.499, "standard_error": 0.071, "cells": 128, "mean_from_the_stack_with_no_layer": -0.234}, "r2SCAN": {"vacuum_step_hafnia_less_silica_eV": 0.972, "slab_gap_eV": 2.702, "highest_filled_state_shares": {"O": 0.94, "Si": 0.0, "Hf": 0.04, "Ac": 0.02, "Lu": 0.0}, "lowest_empty_state_shares": {"O": 0.68, "Si": 0.29, "Hf": 0.0, "Ac": 0.02, "Lu": 0.01}, "threshold_shift_V": -1.941, "largest_force_left_eV_per_angstrom": 0.109, "dopants": {"Ac": {"effective_coordination_number": 5.34, "oxygen_bond_angstrom": 2.518, "share_of_its_oxygens_on_Si": 0.57, "share_of_its_oxygens_on_Hf": 0.46}, "Lu": {"effective_coordination_number": 5.35, "oxygen_bond_angstrom": 2.206, "share_of_its_oxygens_on_Si": 0.82, "share_of_its_oxygens_on_Hf": 0.18}}, "Si_O_Si_bridges": 38, "oxygens_on_one_Si": 19, "O_O_bonds": 0}, "structure_from_the_learned_potentials": {"cell_angstrom": [10.5, 10.5, 30.0], "elements": "O O O Si O O Si O O Si Si Si O O Si Si O Si O Si O Si Si Si O O Si O Si O O O Si Si O O Si O O Si O O Si O O O O O O O O O O Si O Si Si O O Si O O O O O O O O Si O O O O Hf Hf O O O O O O O O Hf Hf O O Hf O O O Hf O O O O Hf Hf O O O O Hf O Hf O O O Hf O Hf Hf O O O O O Hf Hf Hf O O O Hf Hf O O Hf O Hf O O O Hf O Hf O O O O Hf O Hf O Ac Lu O O O O O Lu Ac O O Ac O Ac Ac O O O Ac O", "tags": "01101111001111000100001000001101110101111011110100001100111001111000101021211221222121121211111111222211122221221211122112212211122222112112221111111111111111111111", "positions_angstrom": [[9.99, 1.163, 5.43], [7.57, 3.972, 10.532], [1.403, 3.173, 14.427], [6.334, 0.602, 7.22], [9.837, 8.159, 9.401], [1.794, 6.54, 15.093], [8.106, 4.736, 14.386], [3.646, 3.221, 12.566], [8.33, 4.993, 7.922], [7.31, 4.896, 9.187], [0.551, 3.264, 8.95], [5.964, 9.359, 9.435], [0.535, 2.397, 10.266], [10.048, 2.39, 12.884], [10.016, 8.405, 7.811], [2.273, 7.023, 7.04], [2.165, 5.665, 6.142], [9.504, 6.957, 12.969], [5.89, 4.426, 8.506], [10.462, 2.546, 6.219], [2.137, 4.033, 8.211], [7.879, 7.685, 5.997], [6.658, 3.632, 11.899], [8.198, 4.75, 6.306], [9.816, 9.944, 7.31], [5.176, 10.099, 6.668], [4.969, 8.501, 6.89], [7.59, 0.715, 6.201], [10.307, 2.874, 14.414], [7.301, 8.822, 10.23], [8.616, 7.689, 7.434], [9.618, 4.31, 14.779], [1.917, 6.848, 13.52], [8.427, 7.658, 10.129], [2.608, 6.528, 8.565], [7.501, 6.398, 9.739], [9.007, 10.452, 5.985], [5.537, 4.799, 12.098], [3.15, 5.996, 12.859], [1.277, 9.914, 12.757], [5.019, 9.822, 15.285], [3.49, 7.952, 6.445], [9.26, 9.731, 14.3], [2.334, 0.626, 12.51], [0.226, 4.88, 9.149], [0.146, 9.952, 11.633], [8.546, 9.016, 5.233], [2.007, 8.464, 13.081], [6.987, 0.029, 8.585], [0.841, 7.789, 7.089], [8.214, 6.169, 5.463], [1.482, 3.083, 5.858], [4.433, 4.665, 14.638], [4.147, 0.584, 15.779], [6.249, 7.796, 6.152], [5.566, 3.624, 7.107], [1.866, 5.304, 9.387], [8.208, 10.386, 13.312], [5.008, 10.041, 10.476], [2.477, 4.132, 6.626], [10.492, 2.224, 7.802], [0.48, 6.315, 12.844], [7.406, 3.618, 13.402], [2.552, 0.364, 15.775], [8.29, 6.044, 13.494], [5.664, 2.043, 7.42], [4.088, 3.887, 6.479], [4.992, 8.235, 8.479], [4.153, 4.69, 13.029], [6.736, 4.058, 6.059], [9.559, 8.127, 14.09], [9.41, 3.754, 5.876], [3.63, 0.384, 22.753], [1.516, 9.185, 19.405], [2.218, 5.641, 23.238], [5.246, 7.866, 18.711], [2.625, 9.126, 21.083], [8.838, 2.142, 24.718], [8.84, 9.138, 24.719], [5.144, 9.078, 21.071], [1.103, 0.391, 22.953], [6.354, 3.892, 22.953], [0.781, 9.142, 24.765], [8.605, 3.923, 20.633], [10.134, 0.39, 24.345], [0.663, 5.523, 17.595], [0.176, 7.746, 19.913], [2.219, 9.141, 23.238], [9.768, 1.912, 15.606], [8.839, 5.642, 24.72], [2.756, 0.403, 19.201], [1.185, 5.865, 19.506], [0.256, 0.228, 20.174], [8.084, 9.091, 20.917], [9.94, 2.751, 19.571], [8.597, 0.572, 18.5], [4.146, 7.476, 20.431], [8.978, 2.276, 17.67], [8.882, 7.385, 22.761], [3.589, 9.139, 24.711], [8.882, 0.386, 22.762], [0.78, 2.142, 24.766], [0.673, 0.29, 16.259], [7.382, 7.575, 16.511], [4.272, 0.257, 20.679], [6.355, 0.393, 22.953], [3.629, 3.888, 22.755], [1.101, 3.891, 22.95], [4.882, 7.391, 24.34], [10.078, 5.339, 20.582], [7.47, 9.142, 23.246], [2.217, 2.142, 23.238], [5.942, 0.427, 19.398], [6.028, 2.141, 24.766], [2.421, 5.686, 21.136], [6.384, 2.058, 11.728], [2.23, 3.913, 19.134], [4.882, 0.39, 24.338], [10.134, 3.89, 24.344], [1.354, 1.945, 19.528], [7.804, 2.084, 21.144], [1.104, 7.39, 22.952], [6.355, 7.392, 22.955], [3.648, 4.042, 20.671], [4.882, 3.891, 24.339], [6.029, 5.641, 24.767], [7.584, 3.532, 18.812], [5.828, 2.235, 18.515], [4.82, 2.476, 20.248], [7.469, 2.142, 23.245], [3.587, 2.139, 24.708], [3.589, 5.642, 24.71], [0.782, 5.64, 24.765], [10.134, 7.39, 24.344], [0.75, 9.243, 17.474], [8.86, 7.184, 20.606], [3.631, 7.387, 22.753], [0.694, 1.813, 17.563], [7.564, 5.623, 21.097], [8.879, 3.889, 22.762], [7.469, 5.642, 23.247], [6.028, 9.143, 24.766], [8.778, 0.398, 20.536], [2.562, 7.394, 19.05], [4.793, 0.495, 12.64], [5.793, 3.22, 15.544], [4.688, 1.105, 17.208], [2.387, 2.249, 21.183], [9.16, 9.838, 15.904], [4.904, 3.792, 17.385], [7.27, 4.812, 15.731], [1.671, 2.844, 12.13], [8.895, 0.913, 11.276], [4.854, 5.543, 20.143], [8.99, 7.516, 11.599], [9.719, 7.32, 16.699], [4.503, 1.762, 14.698], [2.407, 4.479, 16.27], [6.507, 9.539, 17.326], [2.247, 4.678, 10.755], [8.451, 6.792, 18.74], [7.157, 2.015, 16.805], [6.342, 5.908, 17.98], [0.365, 10.298, 14.148]]}, "structure_after_r2SCAN": {"cell_angstrom": [10.5, 10.5, 30.0], "elements": "O O O Si O O Si O O Si Si Si O O Si Si O Si O Si O Si Si Si O O Si O Si O O O Si Si O O Si O O Si O O Si O O O O O O O O O O Si O Si Si O O Si O O O O O O O O Si O O O O Hf Hf O O O O O O O O Hf Hf O O Hf O O O Hf O O O O Hf Hf O O O O Hf O Hf O O O Hf O Hf Hf O O O O O Hf Hf Hf O O O Hf Hf O O Hf O Hf O O O Hf O Hf O O O O Hf O Hf O Ac Lu O O O O O Lu Ac O O Ac O Ac Ac O O O Ac O", "tags": "01101111001111000100001000001101110101111011110100001100111001111000101021211221222121121211111111222211122221221211122112212211122222112112221111111111111111111111", "positions_angstrom": [[9.99, 1.163, 5.43], [7.708, 3.912, 10.428], [1.832, 3.241, 14.394], [6.334, 0.602, 7.22], [9.849, 8.155, 9.392], [2.081, 6.611, 14.992], [8.518, 4.8, 14.317], [3.956, 3.349, 12.489], [8.33, 4.993, 7.922], [7.31, 4.896, 9.187], [0.604, 3.251, 8.956], [5.975, 9.368, 9.435], [0.735, 2.378, 10.246], [10.441, 2.424, 12.925], [10.016, 8.405, 7.811], [2.273, 7.023, 7.04], [2.165, 5.665, 6.142], [9.842, 7.12, 12.911], [5.89, 4.426, 8.506], [10.462, 2.546, 6.219], [2.137, 4.033, 8.211], [7.879, 7.685, 5.997], [6.936, 3.618, 11.896], [8.198, 4.75, 6.306], [9.816, 9.944, 7.31], [5.176, 10.099, 6.668], [4.969, 8.501, 6.89], [7.59, 0.715, 6.201], [10.744, 2.945, 14.438], [7.289, 8.79, 10.222], [8.616, 7.689, 7.434], [10.024, 4.373, 14.74], [2.267, 6.947, 13.433], [8.454, 7.671, 10.184], [2.608, 6.528, 8.565], [7.567, 6.374, 9.793], [9.007, 10.452, 5.985], [5.884, 4.848, 12.074], [3.527, 6.094, 12.808], [1.662, 9.979, 12.731], [5.488, 9.915, 15.239], [3.49, 7.952, 6.445], [9.732, 9.832, 14.368], [2.688, 0.703, 12.446], [0.258, 4.86, 9.188], [0.487, 9.952, 11.66], [8.546, 9.016, 5.233], [2.467, 8.568, 13.043], [6.987, 0.029, 8.585], [0.841, 7.789, 7.089], [8.214, 6.169, 5.463], [1.482, 3.083, 5.858], [4.841, 4.707, 14.601], [4.654, 0.701, 15.738], [6.249, 7.796, 6.152], [5.566, 3.624, 7.107], [1.889, 5.315, 9.412], [8.621, 10.5, 13.458], [5.001, 10.079, 10.423], [2.477, 4.132, 6.626], [10.492, 2.224, 7.802], [0.831, 6.547, 12.649], [7.836, 3.693, 13.298], [3.064, 0.459, 15.729], [8.722, 6.118, 13.461], [5.664, 2.043, 7.42], [4.088, 3.887, 6.479], [4.992, 8.235, 8.479], [4.5, 4.766, 13.012], [6.736, 4.058, 6.059], [9.965, 8.239, 14.068], [9.41, 3.754, 5.876], [4.405, 0.482, 22.799], [2.206, 9.282, 19.406], [2.992, 5.739, 23.284], [5.891, 7.99, 18.733], [3.349, 9.253, 21.092], [9.613, 2.24, 24.764], [9.615, 9.236, 24.765], [5.851, 9.219, 21.11], [1.877, 0.489, 22.999], [7.128, 3.99, 22.999], [1.555, 9.24, 24.811], [9.287, 4.016, 20.673], [10.909, 0.488, 24.391], [1.296, 5.652, 17.67], [0.878, 7.854, 19.966], [2.993, 9.238, 23.285], [10.273, 2.001, 15.668], [9.614, 5.74, 24.766], [3.417, 0.52, 19.178], [1.882, 5.984, 19.556], [0.974, 0.323, 20.212], [8.825, 9.206, 21.01], [10.607, 2.814, 19.629], [9.207, 0.66, 18.58], [4.863, 7.613, 20.453], [9.561, 2.357, 17.745], [9.656, 7.483, 22.807], [4.363, 9.236, 24.757], [9.657, 0.484, 22.808], [1.555, 2.24, 24.812], [1.217, 0.396, 16.289], [7.983, 7.638, 16.489], [4.924, 0.366, 20.69], [7.129, 0.491, 22.999], [4.404, 3.986, 22.801], [1.876, 3.989, 22.996], [5.657, 7.489, 24.386], [10.754, 5.437, 20.58], [8.245, 9.24, 23.292], [2.991, 2.24, 23.284], [6.441, 0.52, 19.274], [6.803, 2.239, 24.812], [3.112, 5.775, 21.19], [6.7, 2.033, 11.792], [2.906, 4.012, 19.175], [5.656, 0.488, 24.385], [10.909, 3.988, 24.39], [2.045, 2.055, 19.531], [8.52, 2.166, 21.202], [1.878, 7.488, 22.998], [7.13, 7.49, 23.001], [4.34, 4.149, 20.708], [5.657, 3.988, 24.385], [6.803, 5.738, 24.813], [8.224, 3.627, 18.87], [6.405, 2.364, 18.513], [5.538, 2.594, 20.323], [8.243, 2.24, 23.291], [4.362, 2.237, 24.755], [4.364, 5.74, 24.756], [1.556, 5.738, 24.811], [10.909, 7.488, 24.39], [1.38, 9.37, 17.511], [9.559, 7.287, 20.627], [4.406, 7.484, 22.8], [1.316, 1.933, 17.57], [8.283, 5.722, 21.156], [9.654, 3.987, 22.808], [8.244, 5.74, 23.293], [6.803, 9.241, 24.812], [9.526, 0.499, 20.602], [3.251, 7.508, 19.086], [5.134, 0.362, 12.702], [6.244, 3.262, 15.575], [5.244, 1.322, 17.1], [3.094, 2.322, 21.208], [9.712, 9.927, 15.975], [5.453, 3.925, 17.425], [7.658, 4.873, 15.64], [2.026, 2.846, 12.114], [9.215, 0.974, 11.392], [5.538, 5.656, 20.196], [9.08, 7.683, 11.634], [10.346, 7.426, 16.7], [4.975, 1.846, 14.6], [2.904, 4.552, 16.272], [7.102, 9.658, 17.245], [2.356, 4.726, 10.756], [9.082, 6.978, 18.78], [7.738, 2.134, 16.852], [6.987, 6.011, 17.994], [0.829, 10.379, 14.16]]}, "run_times": ["melt and quench of 2 cells with the learned potential PET-MAD, 64 runs (164 atoms): 3,224 to 7,169 s each on 4 vCPUs (AMD EPYC, Intel Xeon).", "r²SCAN relaxation, 128 runs (164 atoms): 343 to 2,541 s each on 16 vCPUs (AMD EPYC, Intel Xeon).", "HSE06 single point, 4 runs (164 atoms): 760 to 2,092 s each on 16 vCPUs (AMD EPYC, Intel Xeon)."]}